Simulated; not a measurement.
{"formula": "Rh2S3", "space_group": "Pbcn", "property": "an insulator's quasiparticle gap, as photoemission measures it", "method": {"name": "G₀W₀, starting from the crystal as relaxed in r²SCAN", "program": "dft", "settings": {"start": "PBE"}, "as_run": ["G₀W₀ from PBE, by the DFT code, on the structure that r²SCAN relaxed in the DFT code, with the screening's full dependence on frequency and without spin–orbit coupling or phonons."], "by_quantity": ["band gap, least direct gap: G₀W₀ from PBE"], "in_general": "One step of many-body perturbation theory corrects a starting functional's band edges for screened exchange and correlation. Excitons, phonons and spin–orbit coupling, which usually lower absorption edges, are left out. Started from r²SCAN it averaged 0.1 eV above 24 simple solids' measured gaps, and started from HSE06 0.3, scattering by 0.2. Those tests extrapolated the basis, where this calculation takes the DFT code's correction for it, and their errors needn't hold where compact d or f levels form a band edge. The DFT code calculates the quasiparticle levels. Our own scripts extrapolate them in k-points, apply the DFT code's correction for the incomplete basis, interpolate the corrections onto the crystal's denser bands, and for heavy atoms may estimate spin–orbit coupling from its effect in r²SCAN.", "caveats": ["One step of GW depends on its start. From PBE it usually leaves gaps too narrow, most with shallow filled d levels, or where it more than doubles PBE's gap."]}, "notes": ["G₀W₀ from PBE, by the DFT code, on the structure that r²SCAN relaxed in the DFT code, with the screening's full dependence on frequency and without spin–orbit coupling or phonons."], "caution": "Some of these results are doubtful; see the notes after them.", "values": {"band_gap_by_G₀W₀_from_PBE_in_eV": 0.64, "least_direct_gap_by_G₀W₀_from_PBE_in_eV": 0.64, "excess_of_the_least_direct_gap_over_the_band_gap_by_G₀W₀_from_PBE_in_eV": 0}, "structure": {"cell": {"a": 8.513, "b": 6.005, "c": 6.163}, "sites": [["Rh", "8d", 0.1064, 0.2487, 0.0327], ["S", "4c", 0, 0.548, 0.25], ["S", "8d", 0.1515, 0.1092, 0.3935]], "relaxed_in": "r²SCAN", "starting_structure": "a measured one from the Crystallography Open Database"}, "notes_on_the_results": {"notes": ["Band gap by G₀W₀: 0.64 eV, direct, at Γ.", "In PBE, G₀W₀'s two edge states lie 0.25 eV apart. With bare exact exchange in place of PBE's exchange and correlation they would lie 6.2 eV apart, so screening takes back 5.6 eV. The quasiparticles' weights Z are 0.74 at the top and 0.72 at the bottom.", "Convergence: 18 k-points, with the screening and the empty bands cut off at 100 eV, give an unconverged 0.87 eV between the final edge states. Extrapolating the mesh, from 8 and 18 points, changes that by +0.01 eV. The DFT code's own correction for the incomplete basis, taken from two further runs on that finer mesh, one without it and one with it and with the program's own choice of bands and screening cutoff, changes those states' separation by −0.25 eV. The numerical error is about ±0.25 eV, mostly from the basis. That error's share from the basis isn't measured for this crystal, but is taken as 40% of the correction, and at least 0.25 eV.", "So narrow a gap in PBE screens too strongly, and one step of GW from it is unreliable. The compact d levels of Rh converge very slowly with the basis in GW, so where they form a band edge, the gap rests on the DFT code's correction for that basis, and may be off by a few tenths of an eV. But its accuracy isn't established for Rh, where the error may be larger. Spin–orbit coupling changes r²SCAN's gap by under 0.02 eV."], "on_the_method": {"caveats": ["So narrow a gap in PBE screens too strongly, and one step of GW from it is unreliable. The compact d levels of Rh converge very slowly with the basis in GW, so where they form a band edge, the gap rests on the DFT code's correction for that basis, and may be off by a few tenths of an eV. But its accuracy isn't established for Rh, where the error may be larger.", "The numerical error is about ±0.25 eV, mostly from the basis. That error's share from the basis isn't measured for this crystal, but is taken as 40% of the correction, and at least 0.25 eV."], "uncertainty_of_the_calculation": {"band gap": "0.25 eV"}}}, "run_times": {"this_calculation": ["G₀W₀@PBE quasiparticle energies with their ground state (20 atoms, 8 k-points, 819 bands, 100 eV screening cutoff): 6.3 min on 4 vCPUs (AMD EPYC).", "G₀W₀@PBE quasiparticle energies with their ground state (20 atoms, 18 k-points, 819 bands, 100 eV screening cutoff): 6.9 min on 16 vCPUs (AMD EPYC).", "G₀W₀@PBE quasiparticle energies without the basis correction, with their ground state (20 atoms, 18 k-points, 819 bands, 100 eV screening cutoff): 2.5 min on 4 vCPUs (Intel Xeon).", "G₀W₀@PBE quasiparticle energies with the basis correction, with their ground state (20 atoms, 18 k-points, 533 bands, 100 eV screening cutoff): 2.9 min on 4 vCPUs (Intel Xeon).", "r²SCAN single point with band energies, 2 runs (20 atoms, 72 k-points): 16 s (bands at 7 k-points) and 20 s (bands at 1 k-point) on 4 vCPUs.", "r²SCAN+SOC single point with band energies (20 atoms, 72 k-points, with a search for the band edges over many further k-points): 12 min on 16 vCPUs (Intel Xeon).", "Together these used 5.9 vCPU-hours."]}}